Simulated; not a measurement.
{"formula": "C16H14N2O4S", "space_group": "P2_1", "property": "relaxed structure and formation energy", "method": {"name": "r²SCAN+rVV10", "program": "dft", "known_error": "On molecular and organic crystals with hydrogen in our tests, none with a Hubbard U, it put 14 formation energies 0.1 eV per atom below their measured enthalpies, and made volumes 5% too small, on average. Its competing phases and elements may have used any of our builds. Put on one zero, their energies agreed within 0.13 meV per atom in nine of ten, but about one magnetic run in fifty ended in another state."}, "notes": ["The hull is built from a list of measured and predicted phases of these elements, in the same method. Most of those were relaxed by a learned potential and then loosely by DFT, which in a few left the potential's cell as it was.", "The formation energy leaves out zero-point energy, which matters with so much hydrogen, and in our tests those of compounds rich in N–H bonds lay 0.06 to 0.19 eV per atom below their measured enthalpies.", "The cohesive energy is relative to free atoms, and not to free molecules.", "An organic compound can lie far above the hull and still keep, since its bonds change only over high barriers.", "The groups are judged by their atoms' distances, and leave out bonds to metals.", "A label such as C1 counts that element's sites, in the structure's order.", "The formation energy is relative to graphite, H₂ molecules, O₂ molecules, N₂ molecules and orthorhombic S₈.", "Our list of phases has no other structure of this formula, so none was compared.", "In a crystal of molecules, the gap in r²SCAN+rVV10 was typically 35 to 45% narrower than by G₀W₀ in our tests."], "structure": {"cell": {"a": 5.629, "b": 8.114, "c": 15.77, "beta": 89.9}, "sites": [["C", "2a", -0.0091, 0, 0.0351], ["C", "2a", 0.042, 0.8289, 0.5177], ["C", "2a", 0.0354, 0.728, 0.2665], ["C", "2a", 0.0645, 0.086, 0.1066], ["C", "2a", 0.1299, 0.0061, 0.9623], ["C", "2a", 0.1354, 0.5779, 0.288], ["C", "2a", 0.1477, 0.8741, 0.2913], ["C", "2a", 0.2506, 0.7777, 0.5655], ["C", "2a", 0.2756, 0.1758, 0.1067], ["C", "2a", 0.3422, 0.0949, 0.9605], ["C", "2a", 0.3474, 0.5709, 0.3338], ["C", "2a", 0.3618, 0.8674, 0.3362], ["C", "2a", 0.4129, 0.1789, 0.0338], ["C", "2a", 0.4463, 0.4108, 0.3578], ["C", "2a", 0.4605, 0.7176, 0.3571], ["C", "2a", 0.4924, 0.0996, 0.8822], ["H", "2a", 0.1309, 0.2323, 0.7676], ["H", "2a", 0.0749, 0.9392, 0.9061], ["H", "2a", 0.0471, 0.4647, 0.2698], ["H", "2a", 0.1566, 0.1265, 0.2978], ["H", "2a", 0.1729, 0.4301, 0.9633], ["H", "2a", 0.1986, 0.7008, 0.6193], ["H", "2a", 0.3341, 0.2403, 0.1632], ["H", "2a", 0.3716, 0.7075, 0.525], ["H", "2a", 0.3239, 0.5665, 0.1035], ["H", "2a", 0.3735, 0.2151, 0.6086], ["H", "2a", 0.4251, 0.0152, 0.8341], ["H", "2a", 0.4214, 0.7473, 0.9666], ["H", "2a", 0.4496, 0.9809, 0.3542], ["H", "2a", 0.497, 0.2238, 0.8553], ["O", "2a", 0.1741, 0.7576, 0.7828], ["O", "2a", 0.3042, 0.4709, 0.8136], ["O", "2a", 0.3586, 0.9277, 0.5934], ["O", "2a", 0.3688, 0.2757, 0.3387], ["N", "2a", 0.0515, 0.0312, 0.2776], ["N", "2a", 0.1224, 0.376, 0.5184], ["S", "2a", 0.1169, 0.5884, 0.8026]], "relaxed_in": "r²SCAN+rVV10", "before_relaxation": {"source": "a measured one from the Crystallography Open Database", "space_group": "P2_1", "cell": {"a": 5.936, "b": 8.199, "c": 15.907, "beta": 91.22}, "sites": [["C", "2a", 0.0099, 0, 0.0373], ["C", "2a", 0.0457, 0.8272, 0.5209], ["C", "2a", 0.0654, 0.726, 0.2694], ["C", "2a", 0.0851, 0.0785, 0.1087], ["C", "2a", 0.1363, 0.0083, 0.9655], ["C", "2a", 0.162, 0.5792, 0.29], ["C", "2a", 0.1734, 0.8696, 0.2921], ["C", "2a", 0.2473, 0.7778, 0.567], ["C", "2a", 0.2862, 0.164, 0.109], ["C", "2a", 0.3383, 0.0933, 0.9641], ["C", "2a", 0.3652, 0.5706, 0.3339], ["C", "2a", 0.3789, 0.8616, 0.3344], ["C", "2a", 0.4101, 0.1692, 0.0376], ["C", "2a", 0.4598, 0.4101, 0.3568], ["C", "2a", 0.4728, 0.7151, 0.3558], ["C", "2a", 0.475, 0.1019, 0.886], ["H", "2a", 0.0721, 0.2292, 0.7596], ["H", "2a", 0.0849, 0.9557, 0.9169], ["H", "2a", 0.0892, 0.4832, 0.2742], ["H", "2a", 0.1148, 0.1007, 0.314], ["H", "2a", 0.1247, 0.4419, 0.9627], ["H", "2a", 0.2092, 0.7107, 0.6149], ["H", "2a", 0.3366, 0.2175, 0.1575], ["H", "2a", 0.3464, 0.7162, 0.5311], ["H", "2a", 0.3733, 0.568, 0.1012], ["H", "2a", 0.3902, 0.2121, 0.6148], ["H", "2a", 0.4101, 0.0313, 0.8439], ["H", "2a", 0.4537, 0.7253, 0.9616], ["H", "2a", 0.4544, 0.9575, 0.3485], ["H", "2a", 0.4757, 0.2119, 0.8654], ["O", "2a", 0.1354, 0.7481, 0.7836], ["O", "2a", 0.2581, 0.466, 0.8125], ["O", "2a", 0.3531, 0.9257, 0.5942], ["O", "2a", 0.3871, 0.2803, 0.337], ["N", "2a", 0.0815, 0.0267, 0.2775], ["N", "2a", 0.1118, 0.3712, 0.5148], ["S", "2a", 0.0817, 0.5821, 0.8013]]}}, "values": {"formation_energy_eV_per_atom": -0.187, "energy_above_hull_meV_per_atom": 250, "cohesive_energy_eV_per_atom": 5.06, "band_gap_eV": 3.46, "gap_is_direct": false, "least_direct_gap_eV": 3.48, "density_g_per_cm3": 1.52, "volume_Å3_per_atom": 9.73, "magnetic_order": "none", "covalent_groups_of_non_metals_per_formula_unit": {"C16H14N2O4S": 1}, "dimensions_of_bonding": 0, "is_polar": true, "nearest_neighbours_Å": {"H–N": 1.02, "C–H": 1.08, "C–N": 1.15, "C–O": 1.22, "C–C": 1.38, "O–S": 1.43}, "neighbours": {"C1, C3, C5, C6, C9, C12, C13 and C15": "1 H at 1.08 to 1.09 Å and 2 C at 1.38 to 1.40 Å (C–C–C 119 to 121°)", "C2": "1 N at 1.15 Å and 1 C at 1.46 Å (N–C–C 177°)", "C4": "2 C at 1.39 Å (121° apart) and 1 S at 1.76 Å", "C7": "2 C at 1.40 Å and 1 N at 1.40 Å", "C8": "2 H at 1.09 Å (109° apart), 1 O at 1.43 Å and 1 C at 1.46 Å (O–C–C 105°)", "C10 and C11": "3 C at 1.40 to 1.50 Å", "C14": "2 O at 1.22 and 1.35 Å and 1 C at 1.46 Å", "C16": "3 H at 1.09 Å and 1 C at 1.50 Å", "H1, H2, H3, H5, H6, H7, H8, H9, H10, H11, H12, H13 and H14": "1 C at 1.08 to 1.09 Å", "H4": "1 N at 1.02 Å, facing 1 O at 1.82 Å (N–H···O 173°)", "O1 and O2": "1 S at 1.43 to 1.44 Å", "O3": "2 C at 1.35 and 1.43 Å (116° apart)", "O4": "1 C at 1.22 Å", "N1": "1 H at 1.02 Å, 1 C at 1.40 Å and 1 S at 1.65 Å (C–N–S 127°)", "N2": "1 C at 1.15 Å", "S": "2 O at 1.43 and 1.44 Å (120° apart), 1 N at 1.65 Å and 1 C at 1.76 Å"}, "lowest_mixture_of_other_formulas": [{"formula": "C", "share_of_atoms": 0.423}, {"formula": "H2O", "space_group": "R-3", "share_of_atoms": 0.216, "formation_energy_eV_per_atom": -1.067, "structure_is_from": "the Materials Project"}, {"formula": "(NH4)2S", "space_group": "Fm-3m", "share_of_atoms": 0.173, "formation_energy_eV_per_atom": -0.377, "structure_is_from": "OQMD"}, {"formula": "(NH4)2CO3·H2O", "space_group": "Pnma", "share_of_atoms": 0.153, "formation_energy_eV_per_atom": -0.855, "structure_is_from": "OQMD"}, {"formula": "(NH4)2S5", "space_group": "P2_1/c", "share_of_atoms": 0.034, "formation_energy_eV_per_atom": -0.3, "structure_is_from": "the Materials Project"}], "energy_above_that_mixture_meV_per_atom": 250}, "measured": ["Measured at an unlisted temperature: a = 5.936 Å, b = 8.199 Å, c = 15.907 Å and β = 91.22° (Mustafa et al., Acta Crystallographica E, 2012; COD 2234731). The relaxed volume is 6.9% smaller. In the measured cell, the relaxed fractional coordinates put every atom but H within 0.28 Å of its measured place, and every H within 0.41 Å. A measured place of H is often rough, above all where it was found with X-rays, which hardly see H and put it too near the atom that it is bonded to."], "notes_on_the_results": {"notes": ["DFT reaches this structure both by itself and after a learned potential has taken the relaxation's first steps. No distortion of lower symmetry was looked for, except any that an order of spins or orbitals brings, so the crystal may be unstable against one.", "Its volume ends 7% smaller than in the measured structure from which it began. The calculation leaves out thermal and zero-point expansion.", "The strongest bonds, judged by their lengths, form separate C₁₆H₁₄O₄N₂S groups, and the shortest contact between those is H–O at 1.82 Å. Between atoms other than H it is O–N at 2.84 Å.", "No moments survive from a start with parallel spins.", "The band gap is indirect, from the zone-boundary point k = (0.5, 0, 0.5) to the zone-boundary point k = (0.5, 0, 0). At their nearest, the two edges' k-points lie 0.20 Å⁻¹ apart. The least direct gap lies at a point near k = (0.47, 0, −0.31). Here k is in the reciprocal axes of the conventional cell."]}, "run_times": {"relaxation_and_ground_state": ["The learned potential PET-MAD, first guess at the structure, which DFT may not use (74 atoms): 57 s on 4 vCPUs (AMD EPYC).", "r²SCAN+rVV10 single point, 2 runs (74 atoms, 12 k-points, spin-polarised): 27 to 29 s each on 16 vCPUs (Intel Xeon).", "r²SCAN+rVV10 relaxation, 4 runs (74 atoms): from 21 s (12 k-points, 2 steps) to 70 s (12 k-points, 14 steps) on 16 vCPUs (Intel Xeon), summing to 3.3 min.", "r²SCAN+rVV10 single point with band energies, 3 runs (74 atoms, 12 k-points): from 23 s (bands at 11 k-points) to 2.1 min (bands at 58 k-points) on 16 vCPUs (Intel Xeon), summing to 4.1 min.", "Together these used 2.3 vCPU-hours."]}}